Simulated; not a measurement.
{"series": "A free film of polar orthorhombic (Pca2₁) HfO2 with (101) faces, 8 layers of cations thick, at its crystal's own lattice, with 3 × (H2O taken up) on each face of the cell", "what_changes": "what cancels the polarisation's bound charge", "about": "These values are gathered from the members' own records, and the series may have further members that aren't given here. A pair of members is compared in the methods that have both. The methods disagree on it if two put it in opposite orders, each by more than any stated margin, and it's otherwise too close to tell if one is within that margin. Signs are counted likewise. A percentage is null where the mean size is within the margin. Agreement between methods doesn't show that they're right.", "quantities": [{"quantity": "the film's energy over the compound's usual crystal, against free H2O at 0 K, in meV per cation", "methods_and_checks": [{"for": ["nothing"], "about": "Single points, in VASP unless another code is named, on r²SCAN+rVV10 structures that the learned potential PET-MAD searched, at 0 K with static nuclei. One-shot HSE06 is HSE06's energy and levels on r²SCAN+rVV10's orbitals, without self-consistency. r²SCAN+rVV10's adsorption energies of water, with no vibrations, against 10 heats measured on oxides' powders: 39% off on average (our mark is 25%), and 10 are too large in size; the changes between them are 59% off (mark 50%), and 26 of 33 go the right way. This missed our marks. r²SCAN+rVV10's adsorption energies of water and ammonia, with no vibrations, against 6 from thermal desorption off single faces of TiO2 and MgO: 24% off on average (our mark is 25%), and 5 are too large in size; the changes between them are 40% off (mark 50%), and 6 of 6 go the right way. This met our marks. r²SCAN+rVV10's surface energies with water, against 7 measured on powders: 62% off on average (our mark is 25%), and 0 are too large in size; the changes between them are 92% off (mark 50%), and 13 of 17 go the right way. This missed our marks. A search with twice the effort, from another seed, found a lower form, by over 0.02 J/m², in 3 of 34 films with an ending or moved ions that keep their phase. The largest gain was 0.09 J/m², or 8% of their mean surface energy. The records give the forms so found, but a film with no such start may have missed as much."}, {"for": ["1 × (H⁺ taken off on the polarisation's positive face and H⁺ added on its negative one)"], "about": "Single points, in VASP unless another code is named, on r²SCAN+rVV10 structures that the learned potential PET-MAD searched, at 0 K with static nuclei. One-shot HSE06 is HSE06's energy and levels on r²SCAN+rVV10's orbitals, without self-consistency. It hasn't been checked against measurements. A search with twice the effort, from another seed, found a lower form, by over 0.02 J/m², in 3 of 34 films with an ending or moved ions that keep their phase. The largest gain was 0.09 J/m², or 8% of their mean surface energy. The records give the forms so found, but a film with no such start may have missed as much."}], "members": [{"member": "nothing", "note": "A film that we count as having left this phase is 0.35 J/m² lower in r²SCAN+rVV10. Its faces have over 11 μC/cm² of uncancelled charge. Any faces with which it leaves its phase are passed over, so its faces needn't be those that it has at other thicknesses. The bare film that its change counts from is only metastable, 0.27 J/m² over one that has left the phase, in r²SCAN+rVV10.", "r²SCAN+rVV10": 73.2, "r²SCAN": 69.9, "PBEsol": 52.5, "LDA": -38.2, "one-shot HSE06": 104.4}, {"member": "1 × (H⁺ taken off on the polarisation's positive face and H⁺ added on its negative one)", "note": "The bare film that its change counts from is only metastable, 0.27 J/m² over one that has left the phase, in r²SCAN+rVV10. Some of its molecules are on no cation, and its levels depend on how those are turned, so they aren't compared.", "r²SCAN+rVV10": 22.6, "r²SCAN": 18.8, "PBEsol": 5.5, "LDA": -76.5, "one-shot HSE06": 53.2}], "agreement": {"margin": 3.0, "all methods": {"on_each_member's_sign": {"agree": 0, "disagree": 2}, "on_each_pair's_order": {"agree": 1, "disagree": 0}}, "r²SCAN against r²SCAN+rVV10": {"on_each_member's_sign": {"agree": 2, "disagree": 0}, "on_each_pair's_order": {"agree": 1, "disagree": 0}, "mean_difference": -3.55, "mean_absolute_difference_as_percent_of_the_mean_size": 7.4, "mean_absolute_difference_in_changes_between_members_as_percent_of_their_mean_size": 1.0}, "PBEsol against r²SCAN+rVV10": {"on_each_member's_sign": {"agree": 2, "disagree": 0}, "on_each_pair's_order": {"agree": 1, "disagree": 0}, "mean_difference": -18.9, "mean_absolute_difference_as_percent_of_the_mean_size": 39.5, "mean_absolute_difference_in_changes_between_members_as_percent_of_their_mean_size": 7.1}, "LDA against r²SCAN+rVV10": {"on_each_member's_sign": {"agree": 0, "disagree": 2}, "on_each_pair's_order": {"agree": 1, "disagree": 0}, "mean_difference": -105.0, "mean_absolute_difference_as_percent_of_the_mean_size": 219.7, "mean_absolute_difference_in_changes_between_members_as_percent_of_their_mean_size": 24.3}, "one-shot HSE06 against r²SCAN+rVV10": {"on_each_member's_sign": {"agree": 2, "disagree": 0}, "on_each_pair's_order": {"agree": 1, "disagree": 0}, "mean_difference": 30.9, "mean_absolute_difference_as_percent_of_the_mean_size": 64.5, "mean_absolute_difference_in_changes_between_members_as_percent_of_their_mean_size": 1.2}}}, {"quantity": "the polar shift in the film's middle, as a percentage of the crystal's", "methods_and_checks": ["Single points, in VASP unless another code is named, on r²SCAN+rVV10 structures that the learned potential PET-MAD searched, at 0 K with static nuclei. One-shot HSE06 is HSE06's energy and levels on r²SCAN+rVV10's orbitals, without self-consistency. It hasn't been checked against measurements. A search with twice the effort, from another seed, found a lower form, by over 0.02 J/m², in 3 of 34 films with an ending or moved ions that keep their phase. The largest gain was 0.09 J/m², or 8% of their mean surface energy. The records give the forms so found, but a film with no such start may have missed as much. With hydrogen on the faces, the levels depend on which of several nearly tied arrangements is lowest. In 33 of our first 94 watered films with several forms, those within 0.1 eV of each other differed by over 0.5 eV in the vacuum's step, and by up to 1.9 eV, or 30% of an ionisation energy."], "members": [{"member": "nothing", "note": "A film that we count as having left this phase is 0.35 J/m² lower in r²SCAN+rVV10. Its faces have over 11 μC/cm² of uncancelled charge. Any faces with which it leaves its phase are passed over, so its faces needn't be those that it has at other thicknesses. The bare film that its change counts from is only metastable, 0.27 J/m² over one that has left the phase, in r²SCAN+rVV10.", "r²SCAN+rVV10": 61.0}, {"member": "1 × (H⁺ taken off on the polarisation's positive face and H⁺ added on its negative one)", "note": "The bare film that its change counts from is only metastable, 0.27 J/m² over one that has left the phase, in r²SCAN+rVV10. Some of its molecules are on no cation, and its levels depend on how those are turned, so they aren't compared.", "r²SCAN+rVV10": 104.0}]}]}